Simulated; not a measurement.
{"formula": "KGe3TaO9", "space_group": "P-6c2", "property": "relaxed structure and formation energy", "method": {"name": "r²SCAN", "program": "dft", "known_error": "On oxides and halides in our tests, it missed measured formation enthalpies by 0.07 eV per atom and volumes by 1% on average. Its competing phases and elements may have used any of our builds. Put on one zero, their energies agreed within 0.13 meV per atom in nine of ten, but about one magnetic run in fifty ended in another state."}, "notes": ["A learned potential took the relaxation's first steps, and DFT finished it. No distortion of lower symmetry was looked for, except any that an order of spins or orbitals brings, so the crystal may be unstable against one.", "The values with spin–orbit coupling rest on a further run, with no atom moved. All the others leave it out.", "The hull is built from a list of measured and predicted phases of these elements, in the same method. Most of those were relaxed by a learned potential and then loosely by DFT, which in a few left the potential's cell as it was.", "In our tests the cohesive energies of 22 transition metals missed by 0.4 eV per atom on average, and a compound carries its elements' errors in proportion.", "A label such as O1 counts that element's sites, in the structure's order.", "The formation energy is relative to bcc K, diamond Ge, bcc Ta and O₂ molecules.", "Our list of phases has no other structure of this formula, so none was compared.", "In a wide-gap oxide of Ti, V, Nb, Ta, Mo or W, the gap in r²SCAN is typically 0 to 15% below the measured edge of absorption, by our tests."], "values": {"formation_energy_eV_per_atom": -2.206, "energy_above_hull_meV_per_atom": 12, "cohesive_energy_eV_per_atom": 5.49, "band_gap_eV": 4.39, "gap_is_direct": false, "least_direct_gap_eV": 4.52, "density_g_per_cm3": 4.47, "volume_Å3_per_atom": 15.44, "magnetic_order": "none", "formation_energy_with_spin_orbit_eV_per_atom": -2.205, "band_gap_with_spin_orbit_eV": 4.38, "least_direct_gap_with_spin_orbit_eV": 4.52, "dimensions_of_bonding": 3, "is_polar": false, "nearest_neighbours_Å": {"Ge–O": 1.73, "Ta–O": 1.97, "K–O": 2.93}, "neighbours": {"K": "12 O (6 at 2.93 and 6 at 3.56 Å)", "Ge": "4 O (2 at 1.73 and 2 at 1.76 Å) [GeO₄ tetrahedron]", "Ta": "6 O at 1.97 Å [TaO₆ octahedron]", "O1": "2 Ge at 1.76 Å (129° apart) and 2 K at 3.56 Å", "O2": "1 Ge at 1.73 Å, 1 Ta at 1.97 Å (Ge–O–Ta 138°) and 1 K at 2.93 Å"}, "shortest_distances_of_other_pairs_Å": {"Ge–Ge": 3.17, "Ge–Ta": 3.46, "K–Ge": 3.94}, "lowest_mixture_of_other_formulas": [{"formula": "KGeTaO5", "space_group": "Pna2_1", "share_of_atoms": 0.571, "formation_energy_eV_per_atom": -2.519, "structure_is_from": "the Materials Project"}, {"formula": "GeO2", "space_group": "P4_2/mnm", "share_of_atoms": 0.429, "formation_energy_eV_per_atom": -1.818, "structure_is_from": "the Materials Project"}], "energy_above_that_mixture_meV_per_atom": 12}, "measured": ["Measured at an unlisted temperature: a = 6.972 Å and c = 10.144 Å (Choisnet et al., Journal of Solid State Chemistry, 1972; COD 1001074). The relaxed volume is 1.2% larger. In the measured cell, the relaxed fractional coordinates put every atom within 0.07 Å of its measured place.", "Measured: volume 15.25 Å³/atom (diffraction)."], "structure": {"cell": {"a": 6.99, "c": 10.215}, "sites": [["K", "2a", 0, 0, 0], ["Ge", "6k", 0.4485, 0.0429, 0.25], ["Ta", "2c", "1/3", "2/3", 0], ["O", "6k", 0.4013, 0.2676, 0.25], ["O", "12l", 0.1066, 0.429, 0.1099]], "relaxed_in": "r²SCAN", "before_relaxation": {"source": "a measured one from the Crystallography Open Database", "space_group": "P-6c2", "cell": {"a": 6.972, "c": 10.144}, "sites": [["K", "2a", 0, 0, 0], ["Ge", "6k", 0.4467, 0.0413, 0.25], ["Ta", "2c", "1/3", "2/3", 0], ["O", "6k", 0.4117, 0.2733, 0.25], ["O", "12l", 0.1067, 0.4313, 0.11]]}}, "notes_on_the_results": {"notes": ["Through its 4 O, Ge shares corners with 2 Ge (Ge–O–Ge 129°) and 2 Ta. Through its 6 O, Ta shares corners with 6 Ge. That count leaves out K.", "The relaxed crystal is itself among the listed phases, one from the Materials Project, and the Materials Project or the COD lists a sample in its space group.", "No moments survive from a start with parallel spins.", "The band gap is indirect, from M to Γ. The least direct gap lies at Γ."]}, "run_times": {"relaxation_and_ground_state": ["r²SCAN single point, 3 runs (28 atoms): from 16 s (18 k-points) to 44 s (108 k-points) on 4 vCPUs (AMD EPYC), summing to 98 s.", "r²SCAN relaxation (28 atoms, 48 k-points, 5 steps): 11 s on 16 vCPUs (AMD EPYC).", "r²SCAN single point with band energies (28 atoms, 48 k-points, bands at 22 k-points): 13 s on 16 vCPUs (AMD EPYC).", "r²SCAN single point with band energies (28 atoms, 48 k-points, bands at 8 k-points): 28 s on 4 vCPUs (AMD EPYC).", "r²SCAN+SOC single point with band energies (28 atoms, 18 k-points, bands at 8 k-points): 38 s on 16 vCPUs (AMD EPYC).", "Together these used 25 vCPU-minutes."]}}